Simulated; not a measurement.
{"formula": "BaSrAl2", "space_group": "Amm2", "property": "magnetic ground state among collinear orders", "method": {"name": "r²SCAN", "program": "dft", "known_error": "On metals with no moment on V to Ni or in an f shell in our tests, it told rightly whether a magnet has a net moment or is an antiferromagnet in 4 of 7, gave moments to 7 of 18 that have no magnetic order, and made weak magnets' moments several times too large. Its competing phases and elements may have used any of our builds. Put on one zero, their energies agreed within 0.13 meV per atom in nine of ten, but about one magnetic run in fifty ended in another state."}, "notes": ["This is the lowest state found from two collinear starts."], "caution": "Some of these results are doubtful; see the notes after them.", "values": {"magnetic_order": "ferromagnetic", "kind_of_order_is_decided_in_this_method": false, "net_moment_μB_per_formula_unit": 0.25, "magnetisation_T": 0.02, "spin_polarisation_at_fermi_level_percent": -7}, "structure": {"cell": {"a": 4.606, "b": 5.124, "c": 12.331}, "sites": [["Ba", "2a", 0, 0, 0], ["Sr", "2b", 0.5, 0, 0.2829], ["Al", "2a", 0, 0, 0.701], ["Al", "2b", 0.5, 0, 0.594]], "relaxed_in": "r²SCAN", "starting_structure": "a calculated one from the Alexandria database"}, "ground_state": {"method": "r²SCAN", "program": "dft", "energy_above_hull_meV_per_atom": 69}, "notes_on_the_results": {"notes": ["The polarisation is averaged over about 0.1 eV, and is negative since it favours the minority spin.", "Another structure of this formula, one from Alexandria in space group Cmcm, lies 54 meV per atom below the crystal.", "The magnetic order is undecided, since no order with opposed spins was tried. The values are for parallel spins. The moment lies between the atoms. DFT often gives a metal weak moments that the real one lacks, so this one's may not be real."]}}